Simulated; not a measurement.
{"material": "Sb(0001) on Mo₂B(101) (CuAl₂ structure)", "family": "metal films on borides", "design": {"metal": "Sb(0001)", "substrate": "Mo2B(101)"}, "interface": "Sb(0001) on Mo₂B(101) (CuAl₂ structure)", "metal_structure": "α-arsenic", "model": "A clean film on a clean face, at 0 K. It is strained to a common cell with at least six of its atoms to a layer, and never to a smaller one or a multiple of that, even where the two lattices match, so it usually meets the face at many different sites. The work of adhesion is the work to part them, or twice the metal's surface energy if that is less. The contact angle follows from it by the Young–Dupré equation.", "method": "r²SCAN+rVV10 with PAW at 450 eV, in the DFT code. The learned potential PET-MAD searched for the face's reconstruction and the film's placing, and DFT relaxed the lowest that it found, with the ceramic's lower half held and the film's outer layers rigid. There is no dipole correction. Each material's crystal and surface energy, and an insulator's band edges, were calculated once beforehand, and aren't among this design's timed runs.", "check_against_measurements": {"summary": "The work of adhesion was compared with published wetting, mostly read at second hand (Samsonov 1973, Passerone 2006 and 2007, and others). Nearly all is of liquid drops, whose works were divided by 0.78, the median ratio of the liquids' measured tensions to the calculated surface energies. On 18 pairs, changes were 1.21 J/m² off, against 1.36 for predicting none. All 18 were calculated to wet fully, though 13 were measured at over 90°, perhaps on oxidised faces. Each value is then twice the metal's surface energy, whatever the substrate. With one disputed pair, Cu on TiB₂, the method is no better than predicting no change. The height is unchecked. Those pairs are all on TiB₂, ZrB₂ and HfB₂, so the other borides are unchecked, as are films of Sb, Bi and compounds.", "properties": {"work of adhesion": {"bar": "missed, with an error in a change of 1.21 J/m² where at most 0.45 was allowed, and 55% of signs right where 80% were needed", "least_change_taken_as_resolved": "1.3 J/m²"}}}, "work_of_adhesion_J_per_m2": 0.6, "work_to_part_J_per_m2": 1.83, "work_to_part_before_sides_relax_J_per_m2": 2.38, "work_to_part_by_PET_MAD_J_per_m2": 1.37, "given_back_as_sides_relax_J_per_m2": {"film": 0.42, "ceramic": 0.13}, "contact_angle_degrees": 0, "metal_surface_energy_J_per_m2": 0.3, "ceramic_surface_energy_mean_of_both_faces_J_per_m2": 3.54, "first_layer_above_highest_ceramic_atom_angstrom": 1.92, "first_layer_to_nearest_ceramic_atom": {"Sb–Mo": {"least_angstrom": 2.7, "mean_angstrom": 2.77, "film_atoms": 6, "film_atoms_near_the_least": 6, "near_means_within_angstrom": 0.35}, "Sb–B": {"least_angstrom": 2.35, "mean_angstrom": 3.13, "film_atoms": 6, "film_atoms_near_the_least": 2, "near_means_within_angstrom": 0.35}}, "in_the_top_angstrom_of_a_cell_of_the_bare_face": "2 Mo and 1 B", "area_angstrom2": 100.7, "film_principal_strains": [0.0519, -0.0164], "angle_as_laid_between_film_shortest_in_plane_bond_and_face_shortest_repeat_degrees": 19.4, "k_mesh": [3, 3, 1], "crystals": ["Mo₂B is indexed in I4/mcm, with a = 5.530 Å, c = 4.740 Å, as DFT relaxed it. It started from the Crystallography Open Database's entry 1511240, which PET-MAD relaxed first.", "Sb is indexed in R-3m, with a = 4.328 Å, c = 11.344 Å, as DFT relaxed it. It started from the Crystallography Open Database's entry 9009655, which PET-MAD relaxed first."], "structure_relaxed_by_PET_MAD": {"cell_angstrom": [[2.116, 8.809, 0.0], [-10.373, 4.404, 0.0], [0.0, 0.0, 31.639]], "elements": ["Mo", "Mo", "Mo", "Mo", "Mo", "B", "B", "B", "B", "B", "Mo", "Mo", "Mo", "Mo", "Mo", "Mo", "Mo", "Mo", "Mo", "Mo", "B", "B", "B", "B", "B", "Mo", "Mo", "Mo", "Mo", "Mo", "Mo", "Mo", "Mo", "Mo", "Mo", "B", "B", "B", "B", "B", "Mo", "Mo", "Mo", "Mo", "Mo", "Mo", "Mo", "Mo", "Mo", "Mo", "B", "B", "B", "B", "B", "Mo", "Mo", "Mo", "Mo", "Mo", "Mo", "Mo", "Mo", "Mo", "Mo", "B", "B", "B", "B", "B", "Mo", "Mo", "Mo", "Mo", "Mo", "Mo", "Mo", "Mo", "Mo", "Mo", "B", "B", "B", "B", "B", "Mo", "Mo", "Mo", "Mo", "Mo", "Sb", "Sb", "Sb", "Sb", "Sb", "Sb", "Sb", "Sb", "Sb", "Sb", "Sb", "Sb", "Sb", "Sb", "Sb", "Sb", "Sb", "Sb", "Sb", "Sb", "Sb", "Sb", "Sb", "Sb", "Sb", "Sb", "Sb", "Sb", "Sb", "Sb", "Sb", "Sb", "Sb", "Sb", "Sb", "Sb"], "positions_angstrom": [[-5.477, 8.922, 5.5], [-8.822, 4.518, 5.5], [0.323, 4.518, 5.5], [-0.905, 8.922, 5.5], [-4.249, 4.518, 5.5], [-4.465, 6.844, 5.777], [-5.694, 11.248, 5.777], [-9.038, 6.844, 5.777], [0.107, 6.844, 5.777], [-3.237, 2.44, 5.777], [-2.078, 6.218, 5.97], [-3.307, 10.623, 5.97], [-6.651, 6.218, 5.97], [-7.879, 10.623, 5.97], [-0.85, 1.814, 5.97], [-3.223, 8.277, 7.101], [-6.567, 3.872, 7.101], [-7.796, 8.277, 7.101], [1.349, 8.277, 7.101], [-1.995, 3.872, 7.101], [-5.458, 7.604, 7.365], [-6.686, 12.009, 7.365], [0.343, 3.2, 7.365], [-0.885, 7.604, 7.365], [-4.229, 3.2, 7.365], [-4.375, 5.589, 7.744], [-5.604, 9.994, 7.744], [-8.948, 5.589, 7.744], [0.197, 5.589, 7.744], [-1.031, 9.994, 7.744], [-2.097, 6.254, 8.937], [-3.326, 10.659, 8.937], [-6.67, 6.254, 8.937], [-7.898, 10.659, 8.937], [-0.869, 1.85, 8.937], [-6.756, 8.601, 9.232], [-7.984, 13.006, 9.232], [-0.955, 4.197, 9.232], [-2.183, 8.601, 9.232], [-5.528, 4.197, 9.232], [-4.47, 8.042, 9.521], [-7.814, 3.638, 9.521], [-9.042, 8.042, 9.521], [0.103, 8.042, 9.521], [-3.241, 3.638, 9.521], [-4.429, 5.703, 10.777], [-5.652, 10.106, 10.778], [-9.008, 5.697, 10.752], [0.141, 5.704, 10.768], [-1.082, 10.101, 10.775], [-2.104, 5.086, 10.947], [-3.33, 9.492, 10.958], [-6.678, 5.092, 10.964], [-7.893, 9.493, 10.939], [-0.874, 0.676, 10.946], [-2.254, 7.453, 11.358], [-5.59, 3.043, 11.359], [-6.805, 7.462, 11.344], [-8.057, 11.851, 11.358], [-1.02, 3.042, 11.338], [-4.567, 8.206, 12.556], [-7.9, 3.76, 12.51], [-9.141, 8.193, 12.487], [0.005, 8.191, 12.529], [-3.337, 3.77, 12.504], [-3.492, 6.185, 12.983], [-4.72, 10.554, 13.033], [-8.055, 6.162, 12.903], [1.079, 6.154, 12.999], [-2.268, 1.736, 13.006], [-5.727, 5.49, 13.142], [-6.973, 9.885, 13.134], [0.063, 1.058, 13.123], [-1.188, 5.474, 13.115], [-2.393, 9.882, 13.135], [-2.295, 7.592, 14.398], [-5.633, 3.177, 14.404], [-6.887, 7.565, 14.36], [-8.077, 11.961, 14.406], [-1.039, 3.16, 14.36], [-4.485, 6.933, 14.434], [-5.709, 11.302, 14.438], [-9.042, 6.896, 14.348], [0.056, 6.886, 14.341], [-3.216, 2.527, 14.435], [-3.388, 4.88, 14.846], [-4.774, 9.235, 15.027], [-8.066, 4.855, 14.806], [1.109, 4.836, 14.886], [-0.038, 9.24, 14.967], [-0.71, 3.214, 17.076], [-4.262, 5.632, 17.312], [-7.182, 8.84, 16.866], [0.297, 6.952, 16.653], [-2.418, 10.164, 16.192], [-8.091, 4.337, 17.438], [-1.78, 5.352, 18.722], [-4.542, 8.421, 17.921], [-7.738, 11.227, 18.628], [-0.16, 9.791, 18.017], [-5.671, 3.585, 18.746], [-8.7, 6.898, 18.672], [-0.087, 0.494, 20.847], [-3.192, 3.43, 20.847], [-6.297, 6.366, 20.847], [0.971, 4.898, 20.847], [-2.134, 7.835, 20.847], [-5.239, 10.771, 20.847], [-0.769, 2.941, 22.358], [-3.874, 5.877, 22.358], [-6.979, 8.813, 22.358], [0.289, 7.345, 22.358], [-2.816, 10.282, 22.358], [-8.037, 4.409, 22.358], [-1.451, 5.388, 24.629], [-4.556, 8.324, 24.629], [-7.662, 11.26, 24.629], [-0.394, 9.792, 24.629], [-5.614, 3.92, 24.629], [-8.72, 6.856, 24.629], [-0.087, 0.494, 26.139], [-3.192, 3.43, 26.139], [-6.297, 6.366, 26.139], [0.971, 4.898, 26.139], [-2.134, 7.835, 26.139], [-5.239, 10.771, 26.139]]}, "structure_relaxed_by_DFT": {"cell_angstrom": [[2.116, 8.809, 0.0], [-10.373, 4.404, 0.0], [0.0, 0.0, 31.639]], "elements": ["Mo", "Mo", "Mo", "Mo", "Mo", "B", "B", "B", "B", "B", "Mo", "Mo", "Mo", "Mo", "Mo", "Mo", "Mo", "Mo", "Mo", "Mo", "B", "B", "B", "B", "B", "Mo", "Mo", "Mo", "Mo", "Mo", "Mo", "Mo", "Mo", "Mo", "Mo", "B", "B", "B", "B", "B", "Mo", "Mo", "Mo", "Mo", "Mo", "Mo", "Mo", "Mo", "Mo", "Mo", "B", "B", "B", "B", "B", "Mo", "Mo", "Mo", "Mo", "Mo", "Mo", "Mo", "Mo", "Mo", "Mo", "B", "B", "B", "B", "B", "Mo", "Mo", "Mo", "Mo", "Mo", "Mo", "Mo", "Mo", "Mo", "Mo", "B", "B", "B", "B", "B", "Mo", "Mo", "Mo", "Mo", "Mo", "Sb", "Sb", "Sb", "Sb", "Sb", "Sb", "Sb", "Sb", "Sb", "Sb", "Sb", "Sb", "Sb", "Sb", "Sb", "Sb", "Sb", "Sb", "Sb", "Sb", "Sb", "Sb", "Sb", "Sb", "Sb", "Sb", "Sb", "Sb", "Sb", "Sb", "Sb", "Sb", "Sb", "Sb", "Sb", "Sb"], "positions_angstrom": [[-5.477, 8.922, 5.5], [-8.822, 4.518, 5.5], [0.323, 4.518, 5.5], [-0.905, 8.922, 5.5], [-4.249, 4.518, 5.5], [-4.465, 6.844, 5.777], [-5.694, 11.248, 5.777], [-9.038, 6.844, 5.777], [0.107, 6.844, 5.777], [-3.237, 2.44, 5.777], [-2.078, 6.218, 5.97], [-3.307, 10.623, 5.97], [-6.651, 6.218, 5.97], [-7.879, 10.623, 5.97], [-0.85, 1.814, 5.97], [-3.223, 8.277, 7.101], [-6.567, 3.872, 7.101], [-7.796, 8.277, 7.101], [1.349, 8.277, 7.101], [-1.995, 3.872, 7.101], [-5.458, 7.604, 7.365], [-6.686, 12.009, 7.365], [0.343, 3.2, 7.365], [-0.885, 7.604, 7.365], [-4.229, 3.2, 7.365], [-4.375, 5.589, 7.744], [-5.604, 9.994, 7.744], [-8.948, 5.589, 7.744], [0.197, 5.589, 7.744], [-1.031, 9.994, 7.744], [-2.097, 6.254, 8.937], [-3.326, 10.659, 8.937], [-6.67, 6.254, 8.937], [-7.898, 10.659, 8.937], [-0.869, 1.85, 8.937], [-6.756, 8.601, 9.232], [-7.984, 13.006, 9.232], [-0.955, 4.197, 9.232], [-2.183, 8.601, 9.232], [-5.528, 4.197, 9.232], [-4.47, 8.042, 9.521], [-7.814, 3.638, 9.521], [-9.042, 8.042, 9.521], [0.103, 8.042, 9.521], [-3.241, 3.638, 9.521], [-4.432, 5.684, 10.786], [-5.642, 10.088, 10.785], [-9.001, 5.68, 10.762], [0.15, 5.688, 10.777], [-1.07, 10.087, 10.78], [-2.094, 5.071, 10.936], [-3.31, 9.477, 10.942], [-6.666, 5.081, 10.964], [-7.878, 9.48, 10.932], [-0.846, 0.664, 10.936], [-2.25, 7.441, 11.345], [-5.596, 3.037, 11.342], [-6.811, 7.451, 11.331], [-8.051, 11.838, 11.345], [-1.023, 3.028, 11.326], [-4.549, 8.156, 12.537], [-7.876, 3.714, 12.506], [-9.117, 8.148, 12.48], [0.038, 8.142, 12.486], [-3.316, 3.704, 12.496], [-3.483, 6.136, 12.95], [-4.709, 10.509, 13.009], [-8.042, 6.132, 12.885], [1.091, 6.106, 12.986], [-2.246, 1.685, 12.994], [-5.714, 5.471, 13.166], [-6.96, 9.84, 13.149], [0.082, 1.028, 13.147], [-1.175, 5.44, 13.115], [-2.383, 9.847, 13.131], [-2.28, 7.567, 14.355], [-5.594, 3.122, 14.369], [-6.879, 7.539, 14.354], [-8.045, 11.938, 14.375], [-1.034, 3.133, 14.353], [-4.479, 6.912, 14.454], [-5.684, 11.274, 14.433], [-9.046, 6.883, 14.374], [0.046, 6.869, 14.316], [-3.209, 2.489, 14.446], [-3.39, 4.875, 14.818], [-4.786, 9.206, 15.001], [-8.061, 4.832, 14.787], [1.091, 4.791, 14.88], [-0.063, 9.191, 14.955], [-0.806, 3.248, 17.078], [-4.24, 5.595, 17.306], [-7.263, 8.814, 16.905], [0.408, 6.936, 16.641], [-2.447, 10.074, 16.158], [-8.133, 4.353, 17.446], [-1.724, 5.477, 18.688], [-4.628, 8.405, 17.892], [-7.75, 11.289, 18.702], [-0.2, 9.82, 18.013], [-5.675, 3.529, 18.702], [-8.828, 6.883, 18.681], [-0.098, 0.52, 20.772], [-3.203, 3.456, 20.772], [-6.308, 6.393, 20.772], [0.96, 4.925, 20.772], [-2.145, 7.861, 20.772], [-5.25, 10.797, 20.772], [-0.78, 2.967, 22.283], [-3.885, 5.903, 22.283], [-6.99, 8.84, 22.283], [0.278, 7.372, 22.283], [-2.827, 10.308, 22.283], [-8.048, 4.435, 22.283], [-1.462, 5.414, 24.554], [-4.568, 8.35, 24.554], [-7.673, 11.286, 24.554], [-0.405, 9.818, 24.554], [-5.626, 3.946, 24.554], [-8.731, 6.882, 24.554], [-0.098, 0.52, 26.064], [-3.203, 3.456, 26.064], [-6.308, 6.393, 26.064], [0.96, 4.925, 26.064], [-2.145, 7.861, 26.064], [-5.25, 10.797, 26.064]]}, "work_of_adhesion_is_capped": "The calculated work to part is larger than the metal's own work of cohesion, so the work of adhesion is the latter. The work to part is the interface's, and a margin of under about 0.1 J/m² doesn't settle which would break first.", "notes_on_the_results": {"warnings": ["The ceramic's top, from which the height is taken, is at its highest Mo, and 0.22 Å above the bare face's. Of the atoms in its outer 1 Å, 2 of 10 Mo have risen by 0.17 to 0.22 Å and 2 of 5 B have sunk by 0.11 to 0.16 Å. The rest have kept their heights within 0.1 Å."]}, "run_times": ["search of a film's placings with PET-MAD (126 atoms): 170 s on 16 vCPUs (AMD EPYC).", "r²SCAN+rVV10 relaxation of a slab, 5 runs (36 to 126 atoms): 54 to 490 s each on 16 vCPUs (AMD EPYC, Intel Xeon)."]}